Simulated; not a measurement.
{"material": "amorphous SiO₂/largely crystalline HfO₂ with an oxide layer of Sm, at 10.9×10¹⁴ cations/cm²", "family": "thinner and thicker dipole layers between amorphous silica and largely crystalline hafnia", "design": {"dopant": "Sm", "codopant": null, "share": 50, "cations": 12}, "added_cations_1e14_per_cm2": {"Sm": 10.88}, "method": "Learned potentials made this structure. NEP89 quenched the two films, and PET-MAD relaxed them, and then, with every mass set to 25 u, melted the middle of the stack at 5000 K, held it at 3200 K for 4.5 ps, cooled it to 1400 K in 9 ps and then to 100 K, and relaxed it. r²SCAN in our DFT code at 500 eV (PAW, Γ point, dipole correction) then relaxed it for up to 12 steps, towards 0.12 eV/Å. Atoms tagged 0 stayed where the potentials put them, and those tagged 2 moved as one body. The undoped stacks' and crystalline oxides' values were calculated beforehand in our DFT code, with the same PAW files. A threshold shift is the vacuum step of a blank, which is the same stack with a layer of HfO₂, less this stack's. The learned potential is poor for open 4f shells, so it melted Y in place of Sm, and only the DFT relaxation tells the two apart. There Sm is trivalent, with its 4f electrons held in the core, so their levels are left out of the gap. The blank's layer has as many cations as this one. What HSE06 adds to the blank is taken from a blank with eight. No cell was tested for whether bonds still join the silica to the hafnia.", "check_against_measurements": "At this dose the method failed its check. With La, Al and Y, mean shifts from the blank were 0.37 V off, where predicting no shift gives 0.29, though the three came out in the measured order. From the stack with no layer, which wasn't the check's zero, they were 0.20 V off. The measured values were interpolated or scaled from other doses, and the other elements and quantities are unchecked at this one. No measured shift was compared for Sm.", "limits": "There is no silicon channel, gate metal or fixed charge, and the layer was put at the interface by hand. The potentials have no explicit long-range electrostatics. PET-MAD's energies favour large dipoles more than r²SCAN's do, so it probably exaggerates differences between layers. The slab's free faces can set its gap. The melt's height is fixed by an assumed volume for each oxide, which the added thickness mostly repeats.", "note": "This is one small glass. Its step scatters from glass to glass by 0.6 to 1.2 V, depending on the layer, so only the mean of many is a prediction. A state's shares are as our DFT code divides it among the atoms, and another division would give other shares.", "caution": "Some of these results are doubtful; see the notes after them.", "zero_of_the_shifts": "The blank only adds HfO₂ to HfO₂, which should shift nothing, yet its vacuum step lies 0.41 ± 0.05 V from that of the stack with no layer, for an unknown cause. So the zero of these shifts is unsure by about that much, and those from the blank were mostly more negative than the measured ones.", "threshold_shift_of_all_cells_V": {"mean": -0.687, "standard_error": 0.083, "cells": 125, "mean_from_the_stack_with_no_layer": -0.275}, "r2SCAN": {"vacuum_step_hafnia_less_silica_eV": -1.736, "slab_gap_eV": 4.047, "highest_filled_state_shares": {"Si": 0.0, "O": 0.95, "Hf": 0.05, "Sm": 0.01}, "lowest_empty_state_shares": {"Si": 0.0, "O": 0.4, "Hf": 0.6, "Sm": 0.0}, "threshold_shift_V": -0.826, "largest_force_left_eV_per_angstrom": 0.042, "dopants": {"Sm": {"effective_coordination_number": 5.46, "oxygen_bond_angstrom": 2.339, "share_of_its_oxygens_on_Si": 0.6, "share_of_its_oxygens_on_Hf": 0.43}}, "Si_O_Si_bridges": 36, "oxygens_on_one_Si": 24, "O_O_bonds": 0}, "structure_from_the_learned_potentials": {"cell_angstrom": [10.5, 10.5, 31.0], "elements": "Si O O O O O Si Si Si O O Si O O O O Si O Si O O Si Si O O O Si O O Si O O Si Si O Si O Si O O Si Si Si O O O O O Si O O O O O O O O O Si O O O Si O Si O Si O O O Si O Hf Hf Hf O O O O O O O O O O O O Hf Hf Hf O O Hf Hf Hf O Hf Hf O Hf Hf O O O O O Hf O O O Hf Hf O Hf O O O Hf O Hf O O O O O O O O Hf O O O O O O Hf Hf Hf O Hf O O O O O O O Sm O Sm O O O O Sm O O O O O Sm O Sm O O O O Sm Sm Sm Sm Sm Sm Sm", "tags": "111000101110100101011000000101000111100011001001010100101011011010010101222211222112211111121122212121211122111121112212211112222212212122211122111111111111111111111111111111", "positions_angstrom": [[8.989, 4.273, 11.528], [9.044, 5.121, 10.092], [3.15, 0.95, 12.887], [1.648, 9.165, 5.782], [3.771, 7.743, 5.404], [7.476, 1.032, 6.045], [5.003, 5.582, 15.708], [8.667, 5.42, 8.458], [6.788, 1.055, 16.824], [9.12, 2.725, 11.142], [2.068, 5.902, 11.547], [5.131, 8.196, 6.191], [8.173, 1.062, 15.926], [7.151, 5.95, 8.338], [3.136, 3.356, 7.347], [4.493, 6.76, 12.342], [9.757, 3.975, 6.436], [7.684, 4.726, 12.364], [4.71, 3.02, 7.319], [3.996, 4.188, 11.107], [1.885, 4.374, 9.459], [0.182, 9.459, 6.398], [2.316, 7.725, 6.1], [6.136, 0.165, 8.067], [9.752, 8.157, 6.061], [8.655, 4.036, 7.624], [6.038, 0.501, 6.508], [2.482, 8.439, 12.35], [9.465, 2.635, 5.63], [0.882, 3.225, 13.209], [4.958, 1.707, 6.381], [1.26, 6.576, 5.681], [10.224, 6.617, 6.246], [4.672, 1.029, 12.254], [3.073, 8.145, 17.263], [2.435, 4.396, 10.982], [1.179, 9.749, 17.143], [5.891, 5.716, 7.349], [1.317, 1.88, 8.649], [0.708, 3.971, 7.153], [3.106, 7.16, 11.551], [2.019, 8.741, 16.196], [0.189, 0.71, 8.808], [9.818, 6.382, 7.817], [9.085, 7.096, 14.432], [0.458, 9.828, 7.974], [9.933, 0.17, 5.682], [4.839, 0.899, 10.615], [9.016, 1.282, 6.398], [3.77, 6.481, 15.125], [6.062, 6.858, 6.175], [10.071, 0.478, 10.319], [9.345, 1.273, 8.019], [4.539, 5.926, 8.241], [3.516, 7.619, 10.055], [2.402, 7.455, 7.71], [10.062, 4.287, 12.92], [9.585, 5.311, 5.508], [8.659, 1.177, 10.992], [2.0, 3.814, 14.249], [4.741, 8.423, 7.762], [5.243, 2.406, 12.974], [9.915, 8.078, 15.366], [5.104, 2.772, 8.864], [5.849, 1.279, 9.366], [5.697, 9.625, 5.685], [1.774, 3.389, 8.218], [1.569, 3.231, 11.737], [5.662, 4.224, 6.75], [2.636, 9.507, 14.908], [3.788, 7.325, 8.517], [7.331, 1.32, 10.033], [4.385, 4.683, 25.156], [7.885, 9.935, 25.174], [6.135, 2.018, 24.059], [7.885, 0.903, 23.782], [9.47, 7.521, 21.942], [6.74, 10.231, 17.792], [6.137, 8.641, 25.544], [4.386, 3.43, 23.571], [7.889, 8.685, 23.589], [5.508, 6.197, 17.149], [4.091, 5.117, 20.453], [6.133, 5.83, 25.589], [6.132, 0.584, 25.595], [4.13, 2.594, 19.475], [6.016, 2.372, 21.765], [0.961, 8.162, 21.438], [4.539, 8.354, 21.4], [8.098, 6.284, 20.814], [6.309, 7.295, 21.883], [4.385, 0.902, 23.774], [9.59, 8.66, 18.707], [0.652, 4.126, 21.613], [4.385, 9.937, 25.171], [0.885, 0.904, 23.775], [0.885, 4.684, 25.162], [7.931, 3.096, 21.321], [4.387, 8.682, 23.588], [2.493, 9.694, 18.967], [7.884, 4.682, 25.16], [0.478, 1.752, 13.806], [2.635, 0.587, 25.592], [2.418, 1.888, 16.611], [5.918, 9.848, 21.234], [7.978, 0.866, 20.679], [2.637, 7.273, 24.068], [9.632, 3.391, 25.535], [9.174, 4.774, 21.655], [6.159, 5.374, 14.577], [4.252, 3.448, 21.365], [10.021, 1.4, 19.81], [9.638, 8.643, 25.545], [7.982, 9.481, 21.494], [1.08, 5.959, 20.943], [9.794, 2.264, 21.872], [7.886, 6.158, 23.776], [9.634, 2.021, 24.063], [4.285, 7.816, 19.523], [9.637, 7.274, 24.07], [2.637, 5.831, 25.589], [2.497, 2.822, 21.931], [7.941, 8.293, 19.862], [8.68, 2.987, 19.439], [2.617, 9.505, 20.955], [2.636, 3.391, 25.527], [0.88, 3.431, 23.578], [9.636, 0.586, 25.596], [2.635, 2.02, 24.058], [7.885, 3.431, 23.574], [2.783, 7.34, 22.027], [9.635, 5.831, 25.59], [0.887, 6.156, 23.775], [1.532, 0.927, 19.299], [0.886, 8.681, 23.588], [9.488, 4.362, 17.967], [0.885, 9.938, 25.17], [6.136, 7.273, 24.068], [6.134, 3.389, 25.528], [2.206, 2.676, 18.404], [6.871, 4.684, 20.365], [5.972, 8.746, 15.277], [4.386, 6.156, 23.771], [2.635, 8.643, 25.542], [10.174, 9.559, 14.696], [9.517, 0.098, 18.328], [9.154, 6.078, 19.104], [3.832, 2.18, 14.999], [2.211, 4.712, 17.912], [5.789, 0.892, 19.623], [1.01, 7.519, 15.659], [4.251, 10.324, 18.499], [7.794, 4.446, 16.99], [5.406, 10.206, 12.91], [2.652, 6.255, 19.416], [5.677, 1.068, 15.609], [8.346, 0.426, 12.366], [6.418, 2.222, 17.89], [10.242, 4.935, 16.144], [10.034, 9.787, 20.835], [4.378, 8.385, 13.883], [0.043, 2.562, 17.679], [5.978, 4.3, 18.288], [4.397, 4.094, 16.068], [0.772, 3.318, 19.856], [0.998, 8.08, 19.33], [9.235, 8.184, 16.835], [7.182, 10.376, 14.182], [1.893, 5.291, 15.815], [8.451, 5.117, 14.766], [10.407, 0.929, 16.3], [1.348, 10.23, 13.126], [5.36, 8.529, 17.44], [5.504, 4.663, 12.481]]}, "structure_after_r2SCAN": {"cell_angstrom": [10.5, 10.5, 31.0], "elements": "Si O O O O O Si Si Si O O Si O O O O Si O Si O O Si Si O O O Si O O Si O O Si Si O Si O Si O O Si Si Si O O O O O Si O O O O O O O O O Si O O O Si O Si O Si O O O Si O Hf Hf Hf O O O O O O O O O O O O Hf Hf Hf O O Hf Hf Hf O Hf Hf O Hf Hf O O O O O Hf O O O Hf Hf O Hf O O O Hf O Hf O O O O O O O O Hf O O O O O O Hf Hf Hf O Hf O O O O O O O Sm O Sm O O O O Sm O O O O O Sm O Sm O O O O Sm Sm Sm Sm Sm Sm Sm", "tags": "111000101110100101011000000101000111100011001001010100101011011010010101222211222112211111121122212121211122111121112212211112222212212122211122111111111111111111111111111111", "positions_angstrom": [[8.962, 4.359, 11.465], [9.05, 5.199, 10.058], [3.183, 0.84, 12.735], [1.648, 9.165, 5.782], [3.771, 7.743, 5.404], [7.476, 1.032, 6.045], [4.883, 6.033, 15.508], [8.667, 5.42, 8.458], [6.739, 1.573, 16.579], [9.097, 2.809, 11.063], [1.904, 5.995, 11.465], [5.131, 8.196, 6.191], [8.127, 1.649, 15.701], [7.151, 5.95, 8.338], [3.136, 3.356, 7.347], [4.279, 6.982, 12.315], [9.757, 3.975, 6.436], [7.654, 4.805, 12.289], [4.71, 3.02, 7.319], [3.93, 4.438, 10.88], [1.782, 4.486, 9.356], [0.182, 9.459, 6.398], [2.316, 7.725, 6.1], [6.136, 0.165, 8.067], [9.752, 8.157, 6.061], [8.655, 4.036, 7.624], [6.038, 0.501, 6.508], [2.176, 8.559, 12.191], [9.465, 2.635, 5.63], [0.88, 3.454, 13.035], [4.958, 1.707, 6.381], [1.26, 6.576, 5.681], [10.224, 6.617, 6.246], [4.669, 1.155, 12.106], [2.933, 8.58, 17.204], [2.365, 4.541, 10.852], [1.019, 10.154, 17.037], [5.891, 5.716, 7.349], [1.317, 1.88, 8.649], [0.708, 3.971, 7.153], [2.903, 7.286, 11.496], [1.88, 9.133, 16.105], [0.189, 0.71, 8.808], [9.818, 6.382, 7.817], [8.974, 7.492, 14.296], [0.458, 9.828, 7.974], [9.933, 0.17, 5.682], [4.769, 0.899, 10.484], [9.016, 1.282, 6.398], [3.665, 6.993, 15.002], [6.062, 6.858, 6.175], [10.14, 0.534, 10.33], [9.345, 1.273, 8.019], [4.539, 5.926, 8.241], [3.445, 7.682, 10.018], [2.402, 7.455, 7.71], [10.078, 4.478, 12.745], [9.585, 5.311, 5.508], [8.692, 1.248, 10.942], [2.013, 4.098, 13.986], [4.741, 8.423, 7.762], [5.064, 2.618, 12.731], [9.79, 8.445, 15.27], [5.104, 2.772, 8.864], [5.85, 1.28, 9.331], [5.697, 9.625, 5.685], [1.774, 3.389, 8.218], [1.576, 3.297, 11.581], [5.662, 4.224, 6.75], [2.448, 9.913, 14.819], [3.788, 7.325, 8.517], [7.318, 1.304, 10.056], [4.382, 5.349, 24.997], [7.882, 10.602, 25.015], [6.132, 2.685, 23.9], [7.882, 1.57, 23.623], [9.464, 8.146, 21.791], [6.758, 10.77, 17.578], [6.134, 9.308, 25.384], [4.383, 4.096, 23.412], [7.886, 9.351, 23.43], [5.318, 6.603, 16.988], [4.161, 5.656, 20.191], [6.13, 6.497, 25.43], [6.129, 1.251, 25.436], [4.081, 3.144, 19.337], [5.999, 2.995, 21.632], [0.952, 8.753, 21.279], [4.55, 8.937, 21.246], [8.1, 6.89, 20.676], [6.322, 7.91, 21.748], [4.382, 1.569, 23.615], [9.552, 9.236, 18.525], [0.634, 4.739, 21.446], [4.382, 10.604, 25.012], [0.882, 1.57, 23.616], [0.882, 5.351, 25.002], [7.915, 3.713, 21.196], [4.385, 9.349, 23.429], [2.418, 10.274, 18.789], [7.881, 5.349, 25.001], [0.471, 2.038, 13.716], [2.632, 1.254, 25.433], [2.238, 2.382, 16.497], [5.909, 10.433, 21.118], [7.964, 1.46, 20.547], [2.634, 7.939, 23.909], [9.629, 4.057, 25.376], [9.182, 5.392, 21.509], [6.082, 5.848, 14.433], [4.246, 4.048, 21.215], [9.939, 1.959, 19.637], [9.635, 9.31, 25.386], [7.982, 10.077, 21.346], [1.082, 6.562, 20.796], [9.786, 2.893, 21.722], [7.883, 6.825, 23.617], [9.632, 2.688, 23.904], [4.397, 8.369, 19.386], [9.634, 7.94, 23.91], [2.634, 6.498, 25.43], [2.485, 3.449, 21.766], [7.921, 8.888, 19.706], [8.573, 3.564, 19.294], [2.635, 10.077, 20.748], [2.634, 4.058, 25.368], [0.878, 4.097, 23.418], [9.633, 1.253, 25.437], [2.632, 2.686, 23.899], [7.882, 4.098, 23.415], [2.784, 7.954, 21.873], [9.632, 6.498, 25.43], [0.884, 6.822, 23.616], [1.452, 1.469, 19.164], [0.883, 9.348, 23.428], [9.411, 4.904, 17.862], [0.882, 10.604, 25.011], [6.133, 7.94, 23.909], [6.131, 4.056, 25.369], [2.134, 3.214, 18.29], [6.861, 5.31, 20.316], [5.908, 9.001, 15.107], [4.384, 6.822, 23.612], [2.632, 9.31, 25.382], [9.982, 9.92, 14.579], [9.424, 0.653, 18.176], [9.139, 6.648, 18.962], [3.702, 2.4, 14.811], [2.255, 5.176, 17.738], [5.76, 1.442, 19.423], [0.868, 7.917, 15.582], [4.155, 10.877, 18.222], [7.728, 5.012, 16.904], [5.628, 10.482, 12.721], [2.649, 6.863, 19.156], [5.625, 1.359, 15.403], [8.618, 0.469, 12.318], [6.306, 2.766, 17.574], [10.19, 5.314, 16.023], [10.008, 10.396, 20.687], [4.222, 8.881, 13.655], [-0.046, 3.079, 17.63], [5.84, 4.84, 18.249], [4.232, 4.528, 15.699], [0.739, 3.93, 19.694], [0.932, 8.673, 19.208], [9.062, 8.626, 16.706], [7.357, 10.478, 14.164], [1.881, 5.631, 15.581], [8.348, 5.433, 14.654], [10.426, 1.476, 16.106], [0.992, 10.438, 12.81], [5.346, 9.003, 17.276], [5.409, 4.904, 12.37]]}, "notes_on_the_results": {"known_limit": "Where our DFT code holds a lanthanide's 4f shell in the core, it uses pslibrary's PAW files with an added f projector. That projector was set by agreement with VASP, so a repeat in VASP isn't wholly independent. "}, "run_times": ["melt and quench of 2 cells with the learned potential PET-MAD, 64 runs (174 atoms): 2,109 to 6,602 s each on 4 vCPUs (AMD EPYC, Intel Xeon).", "r²SCAN relaxation in our DFT code, 126 runs (174 atoms): 210 to 1,578 s each on 16 vCPUs (AMD EPYC, Intel Xeon).", "HSE06 single point in our DFT code, 4 runs (174 atoms): 785 to 1,140 s each on 16 vCPUs (AMD EPYC, Intel Xeon)."]}